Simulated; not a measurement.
{"material": "Zn0.67Mg0.33O with Ca on 8.33% of the cation sites, stress-free", "series": ["Wurtzites with 4 Ca on cation sites, in a cell of 48 formula units, stress-free: the host changes", "Zn0.67Mg0.33O with 4 X on cation sites, in a cell of 48 formula units, stress-free: the element X changes", "Zn0.67Mg0.33O with n Ca on cation sites, in a cell of 48 formula units, stress-free: the number n changes"], "method": "Plane-wave PAW DFT in our DFT code, with static nuclei, in a neutral periodic cell of 48 formula units, Zn28Mg16Ca4O48. Structures were searched with the learned potential PET-MAD, which also proposed the steps, and relaxed on r²SCAN+rVV10's forces at the k-point (¼, ¼, ¼). Values in r²SCAN, PBEsol and LDA are each relaxed again in that functional, on its own lattice, and HSE06's are single points on the r²SCAN+rVV10 structures. Energies, gaps and charges are taken on four k-points that include Γ, after a search for lower electronic states, which also tries spin in the main method, and in the others if the gap is narrow. A gap is between the last filled and the first empty level there, a defect's included. The smooth cutoff is centred at 570 eV, or 510 eV in HSE06. The cell's size and c/a are free, and it keeps its hexagonal shape. The cations are in one fixed quasi-random arrangement. Coordinations are Hoppe's effective ones, with their weighted bond lengths. The dopants' and vacancies' sites aren't searched again in the reversed state, so it can differ in energy. Uniform reversal is a climbing elastic band on which the columns of atoms along c are held in step. The atoms are otherwise free. A barrier is its top over the starting state. That top wasn't tested for a second unstable direction, so a lower way may lie beside it. The polarisation is half the charge that a reversal moves along c, by Berry phases. Those phases, and the images' and the reversed state's energies, are at (¼, ¼, ¼). The steepest slope is the field along c at which the band's own path would run downhill throughout. Nothing is relaxed in a field, so it only estimates the intrinsic coercive field. Real films switch by nuclei and moving walls, at lower fields. The free path holds no atoms, and its barrier depends on the cell's size. It was searched with PET-MAD, on which its way between the saddles rests. The other methods have only the saddle that is highest in the main one.", "known_errors": ["The checks against measurements give mean differences, for r²SCAN+rVV10 unless another method is named. Our marks were set beforehand. A value's is in brackets, and changes between compositions or stresses have to be within 50% of their size, with 80% going the right way.", "The polarisation, against the remanent one of AlScN, AlBN, AlYN, AlGdN, GaScN and ZnMgO films: 7% off on 15 values (mark 10%); the changes are 37% off; 6 of 6 go the right way. This met our marks.", "The steepest slope of a uniform reversal's energy against its polarisation, in stress-free cells, against alloy films' coercive fields: 4.0 times as large on 9 values (mark 50%). This missed our marks. In clamped AlScN it's 6 times. Films switch by nuclei and moving walls.", "That slope's relative changes, against those of coercive fields: the changes are 39% off; 12 of 14 go the right way. This met our marks.", "Barriers have no measured values. Other dopants weren't checked, nor the effects of vacancies.", "VASP's r²SCAN+rVV10 differs by 1% on 6 barriers (of 228 meV per formula unit on average).", "In undoped crystals, on 24 barriers (of 409 meV per formula unit on average), the differences from the RPA are 3% for r²SCAN+rVV10, 4% for r²SCAN, 8% for PBEsol, 4% for LDA and 2% for HSE06.", "The free path is searched twice, the second time harder, and the lower sound one is kept. ", "Our DFT code warns that the Berry phases' mesh is coarse, but 2×2×4 k-points changed 7 polarisations by 0.2% at most.", "Another quasi-random arrangement of the dopants changed 12 uniform barriers by 4% on average, and 19 meV per formula unit at most."], "starting_state": {"r²SCAN+rVV10": {"a_A": 3.288, "c_A": 5.16, "c_over_a": 1.569, "mean_u": 0.3878, "least_and_most_buckling_of_a_column_A": [0.45, 0.62], "volume_per_cation_site_A3": 24.16, "by_element": {"Zn": {"coordination": 4.0, "bond_A": 1.976, "bader_charge_e": 1.27}, "Mg": {"coordination": 4.0, "bond_A": 1.968, "bader_charge_e": 1.73}, "Ca": {"coordination": 4.0, "bond_A": 2.192, "bader_charge_e": 1.52}, "O": {"coordination": 3.9, "bond_A": 1.982, "bader_charge_e": -1.45}}}, "gap_eV": {"r²SCAN+rVV10": 2.2, "HSE06": 3.47}}, "uniform_reversal": {"by the layered hexagonal structure": {"motion": "Each buckled layer flattens, and buckles the other way.", "barrier_meV_per_formula_unit": {"r²SCAN+rVV10": 40.5, "r²SCAN": 48.7, "PBEsol": 46.7, "LDA": 42.3, "HSE06": 58.4}, "polarisation_uC_per_cm2": {"r²SCAN+rVV10": 77.3, "r²SCAN": 77.4, "PBEsol": 77.9, "LDA": 79.7}, "steepest_slope_as_a_field_there_and_back_MV_per_cm": {"r²SCAN+rVV10": [9.3, 9.7], "r²SCAN": [10.7, 11.2], "PBEsol": [10.1, 10.6], "LDA": [9.8, 10.2]}, "reversed_state's_energy_meV_per_formula_unit": {"r²SCAN+rVV10": 0.2, "r²SCAN": 0.1, "PBEsol": 0.0, "LDA": 0.1}, "r²SCAN+rVV10": {"anions'_mean_travel_against_the_cations_A": 1.158, "effective_charge_of_an_anion_over_that_travel_e": -2.01, "images": {"charge_switched_uC_per_cm2": [0.0, 6.2, 13.6, 23.0, 34.5, 46.4, 77.6, 109.3, 121.2, 131.9, 141.3, 148.8, 154.7], "energy_meV_per_formula_unit": [0.0, 4.1, 14.1, 26.3, 35.7, 38.7, 30.5, 40.5, 37.2, 27.9, 15.0, 4.5, 0.2], "largest_force_left_eV_per_A": 0.03}}, "top": {"r²SCAN+rVV10": {"a_A": 3.434, "c_A": 4.564, "c_over_a": 1.329, "mean_u": 0.5422, "least_and_most_buckling_of_a_column_A": [-0.21, -0.15], "volume_per_cation_site_A3": 23.31, "by_element": {"Zn": {"coordination": 4.1, "bond_A": 2.003, "bader_charge_e": 1.29}, "Mg": {"coordination": 4.3, "bond_A": 2.01, "bader_charge_e": 1.74}, "Ca": {"coordination": 4.7, "bond_A": 2.21, "bader_charge_e": 1.51}, "O": {"coordination": 4.1, "bond_A": 2.016, "bader_charge_e": -1.46}}}, "gap_eV": {"r²SCAN+rVV10": 2.21, "HSE06": 3.46}}}}, "lowest_free_path_found": {"search": "PET-MAD relaxed 10 paths, towards 1 reversed state. The one that was kept, by its r²SCAN+rVV10 top, began as the route by the layered hexagonal structure, taken as a moving front. It has 2 high summits in PET-MAD, of which r²SCAN+rVV10 refined 1.", "barrier_meV_per_formula_unit": {"r²SCAN+rVV10": 38.2, "r²SCAN": 46.6, "PBEsol": 44.8, "LDA": 40.0, "HSE06": 56.6}, "note": "Its columns are in step at its top, as at a saddle of uniform reversal, though a single atom can lead the motion there. That top is lower than the bands above found.", "r²SCAN+rVV10": {"barrier_eV_per_cell": 1.83, "columns_at_the_top": {"under a fifth of the way": 0, "on their way": 24, "over four fifths of the way": 0}}, "top": {"r²SCAN+rVV10": {"a_A": 3.436, "c_A": 4.555, "c_over_a": 1.326, "mean_u": 0.541, "least_and_most_buckling_of_a_column_A": [-0.23, -0.06], "volume_per_cation_site_A3": 23.29, "by_element": {"Zn": {"coordination": 4.1, "bond_A": 2.003, "bader_charge_e": 1.29}, "Mg": {"coordination": 4.3, "bond_A": 2.013, "bader_charge_e": 1.74}, "Ca": {"coordination": 4.7, "bond_A": 2.219, "bader_charge_e": 1.51}, "O": {"coordination": 4.1, "bond_A": 2.018, "bader_charge_e": -1.46}}}, "gap_eV": {"r²SCAN+rVV10": 2.22, "HSE06": 3.47}}}, "changes": {"from": "ZnO with Mg on 33.3% of the cation sites, stress-free", "the barrier to uniform reversal by the layered hexagonal structure, in meV per formula unit": {"r²SCAN+rVV10": -10.7, "r²SCAN": -11.1, "PBEsol": -12.6, "LDA": -14.1, "HSE06": -11.6, "methods_agree_on_the_sign": "yes"}, "the barrier on the lowest free path found, in meV per formula unit": {"r²SCAN+rVV10": -12.9, "r²SCAN": -13.2, "PBEsol": -14.5, "LDA": -16.3, "HSE06": -13.4, "methods_agree_on_the_sign": "yes"}, "the polarisation that reverses by the layered hexagonal structure, in μC/cm²": {"r²SCAN+rVV10": -5.2, "r²SCAN": -4.8, "PBEsol": -4.7, "LDA": -5.2, "methods_agree_on_the_sign": "yes"}}, "r²SCAN+rVV10_structure_at_the_top_by_the_layered_hexagonal_structure": {"cell_A": [[10.302, 0.0, 0.0], [0.0, 11.896, 0.0], [0.0, 0.0, 9.129]], "fractional_positions": {"Zn": "0.0032 0.9979 0.9614; 0.1666 0.2441 0.9642; 0.0022 0.1634 0.2150; 0.0016 0.9970 0.4629; 0.1709 0.2450 0.4575; 0.0018 0.1552 0.7078; 0.1700 0.9185 0.2127; 0.0010 0.4968 0.4481; 0.9968 0.6715 0.7084; 0.1687 0.9178 0.7104; 0.3339 0.1647 0.2023; 0.4934 0.4183 0.2097; 0.4982 0.2489 0.4542; 0.3309 0.5029 0.9522; 0.5012 0.7565 0.9617; 0.4972 0.9163 0.2119; 0.4960 0.7541 0.4621; 0.5030 0.9178 0.7107; 0.8357 0.2395 0.9596; 0.6662 0.1680 0.2098; 0.6658 0.9999 0.4528; 0.8332 0.2407 0.4605; 0.6600 0.1614 0.7112; 0.8337 0.9244 0.2084; 0.6636 0.4984 0.4512; 0.8302 0.7569 0.4668; 0.6641 0.6713 0.6999; 0.8288 0.9217 0.7156", "Mg": "0.1739 0.4118 0.2089; 0.0014 0.5016 0.9758; 0.1644 0.7517 0.9528; 0.1723 0.7538 0.4718; 0.3317 0.9967 0.9589; 0.4991 0.2478 0.9662; 0.3343 0.0025 0.4640; 0.3380 0.1627 0.7189; 0.4998 0.4146 0.7083; 0.3372 0.6682 0.2087; 0.3371 0.5026 0.4651; 0.3391 0.6702 0.7131; 0.6654 0.0009 0.9706; 0.8339 0.4060 0.2111; 0.8329 0.7584 0.9583; 0.6617 0.6761 0.2253", "Ca": "0.1650 0.4116 0.7151; 0.9989 0.6730 0.2244; 0.8297 0.4112 0.7096; 0.6625 0.5076 0.9710", "O": "0.0025 0.9975 0.2355; 0.1709 0.2458 0.2289; 0.0036 0.1647 0.4772; 0.1672 0.4146 0.4701; 0.0008 0.9922 0.7320; 0.1656 0.2293 0.7367; 0.0022 0.1621 0.9889; 0.1702 0.4143 0.9871; 0.0021 0.4868 0.2186; 0.1841 0.7581 0.2428; 0.0001 0.6656 0.4821; 0.1690 0.9195 0.4845; 0.9968 0.5144 0.7505; 0.1687 0.7507 0.7260; 0.9978 0.6729 0.9824; 0.1678 0.9153 0.9821; 0.3341 0.0033 0.2364; 0.4978 0.2507 0.2229; 0.3366 0.1675 0.4928; 0.5008 0.4128 0.4824; 0.3360 0.9968 0.7309; 0.5016 0.2504 0.7409; 0.3348 0.1617 0.9728; 0.4825 0.4107 0.9799; 0.3335 0.5039 0.2417; 0.4951 0.7534 0.2364; 0.3352 0.6681 0.4883; 0.5014 0.9198 0.4806; 0.3448 0.5067 0.7206; 0.5024 0.7541 0.7310; 0.3322 0.6684 0.9773; 0.4968 0.9199 0.9855; 0.6639 0.0020 0.2222; 0.8337 0.2418 0.2369; 0.6623 0.1648 0.4798; 0.8341 0.4135 0.4655; 0.6634 0.9991 0.7451; 0.8337 0.2270 0.7283; 0.6658 0.1675 0.9845; 0.8427 0.4042 0.9894; 0.6660 0.5009 0.2290; 0.8190 0.7652 0.2401; 0.6650 0.6670 0.4686; 0.8310 0.9224 0.4881; 0.6523 0.5103 0.7266; 0.8288 0.7534 0.7298; 0.6672 0.6882 0.9997; 0.8352 0.9222 0.9799"}}, "run_times": ["one route's r²SCAN+rVV10 relaxations and elastic bands in our DFT code, with starts and steps from PET-MAD (96 atoms): 701 s on 8 vCPUs (AMD EPYC 9755).", "a search for paths with PET-MAD, and its r²SCAN+rVV10 saddles in our DFT code, 2 runs (96 atoms): 1,904 to 5,487 s each on 16 vCPUs (AMD EPYC 9755).", "r²SCAN+rVV10 single points in our DFT code, with a search for lower electronic states and Bader charges (96 atoms): 785 s on 8 vCPUs (AMD EPYC 9755).", "the phases, bands and saddle relaxed again in r²SCAN, in our DFT code, with steps from PET-MAD (96 atoms): 541 s on 8 vCPUs (AMD EPYC 9755).", "r²SCAN single points in our DFT code, with a search for lower electronic states (96 atoms): 166 s on 8 vCPUs (AMD EPYC 9755).", "the phases, bands and saddle relaxed again in PBEsol, in our DFT code, with steps from PET-MAD (96 atoms): 367 s on 8 vCPUs (AMD EPYC 9755).", "PBEsol single points in our DFT code, with a search for lower electronic states (96 atoms): 106 s on 8 vCPUs (AMD EPYC 9755).", "the phases, bands and saddle relaxed again in LDA, in our DFT code, with steps from PET-MAD (96 atoms): 375 s on 8 vCPUs (AMD EPYC 9755).", "LDA single points in our DFT code, with a search for lower electronic states (96 atoms): 189 s on 8 vCPUs (AMD EPYC 9755).", "HSE06 single points in our DFT code, with a search for lower electronic states (96 atoms): 41 s on one H100.", "r²SCAN+rVV10 single points in our DFT code, with a search for lower electronic states and Berry phases (96 atoms): 291 s on 8 vCPUs (AMD EPYC 9755).", "r²SCAN single points in our DFT code, with a search for lower electronic states and Berry phases (96 atoms): 211 s on 8 vCPUs (AMD EPYC 9755).", "PBEsol single points in our DFT code, with a search for lower electronic states and Berry phases (96 atoms): 189 s on 8 vCPUs (AMD EPYC 9755).", "LDA single points in our DFT code, with a search for lower electronic states and Berry phases (96 atoms): 163 s on 8 vCPUs (AMD EPYC 9755)."]}